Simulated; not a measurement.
{"formula": "Mg6HfS8", "space_group": "Fm-3m", "property": "effective masses", "method": {"name": "r²SCAN without spin–orbit coupling or phonons, as the bare bands' conductivity masses, averaged over each edge's carriers at 300 K", "program": "The DFT code and BoltzTraP2 26.3.1", "known_error": "In our tests against HSE06 with spin–orbit coupling, r²SCAN's mean masses were 8% off for the electrons of 12 semiconductors and 13% off for the holes of nine, which were mostly too light."}, "notes": ["The distance to the next band is the least at one k-point, among the states within 0.1 eV of the edge.", "Spin–orbit coupling splits a degenerate valence top, and in our tests on nine cubic crystals made the holes' density-of-states mass 1.8 times lighter.", "Coordinates of k are in the reciprocal axes of the conventional cell.", "The remaining notes are on the crystal's structure and ground state.", "The gap in r²SCAN is typically 20 to 30% too narrow, by our tests."], "caution": "Some of these results are doubtful; see the notes after them.", "values": {"electron_mass_mₑ": 0.88, "electron_density_of_states_mass_mₑ": 4.5, "effective_density_of_conduction_states_at_300_K_per_cm3": 2.4e+20, "conduction_bottom_at": "near k = (0.56, 0, 0)", "distance_to_the_next_conduction_band_eV": 0.0, "hole_mass_mₑ": 1.2, "hole_density_of_states_mass_mₑ": 4.4, "effective_density_of_valence_states_at_300_K_per_cm3": 2.3e+20, "valence_top_at": "Γ", "distance_to_the_next_valence_band_eV": 0.0}, "structure": {"cell": {"a": 10.428}, "sites": [["Mg", "24d", 0, 0.25, 0.25], ["Hf", "4a", 0, 0, 0], ["S", "8c", 0.25, 0.25, 0.25], ["S", "24e", 0.2441, 0, 0]], "relaxed_in": "r²SCAN", "starting_structure": "a calculated one, made by putting other elements into a structure from the Materials Project or the Crystallography Open Database and relaxing it with the learned potential PET-OMat"}, "ground_state": {"method": "r²SCAN", "program": "dft", "energy_above_hull_meV_per_atom": 10, "magnetic_order": "none"}, "notes_on_the_results": {"notes": ["Three bands meet at the valence top.", "With spin–orbit coupling the conduction bottom is at Γ, so the electrons' masses may differ from these."]}, "run_times": {"this_property": ["r²SCAN single point with band energies, 2 runs (15 atoms, 3×3×3 k-mesh): 9 s (bands at 16 k-points) and 15 s (bands at 2 k-points) on 4 vCPUs.", "r²SCAN single point with band energies, 5 runs (15 atoms, 3×3×3 k-mesh): from 9 s (bands at 88 k-points) to 25 s (bands at 320 k-points) on 16 vCPUs (AMD EPYC), summing to 72 s.", "BoltzTraP2, band interpolation and Boltzmann transport (15 atoms, 6 bands, 430 irreducible k-points): 10 s on 4 vCPUs (AMD EPYC).", "Together these used 21 vCPU-minutes."]}}